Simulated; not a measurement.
{"formula": "InCl3", "space_group": "C2/m", "property": "lattice thermal conductivity", "of": {"temperature_K": 600}, "method": {"name": "the phonons' Boltzmann equation with three-phonon, four-phonon and isotope scattering, and wave-like tunnelling between branches, on forces from r²SCAN+rVV10", "program": "The DFT code, phono3py 4.13 and FourPhonon 1.3, with our own scripts for the force constants", "known_error": "In our test of r²SCAN+rVV10 near 300 K on 14 crystals of layers or chains, and none of molecules, it was typically a factor of 1.4 from the measured value, and mostly too high."}, "notes": ["The conductivity is a mean over directions, for the perfect lattice as it is at 0 K, whether or not that survives to this temperature.", "The force constants were fitted to the forces in 178 randomly displaced supercells, with Born charges found by perturbation theory with r²SCAN.", "The strongest bonds set the cubic forces' share, which says little of a loosely held atom.", "The carriers' medians are weighted by the heat that each mode carries, and that of the free path needn't be the product of the other two. These medians follow whichever modes still carry the heat, so more scattering can raise them.", "Branches are counted from the lowest at each wavevector.", "The phonons' mesh has 1,210 wavevectors, and a listed mode's share of the heat is that of all its equivalent wavevectors together. The modes nearest Γ also stand for the longer waves that the mesh misses, so their shares, and those of the lowest frequencies, depend on the mesh. The four-phonon rates are sampled at random, so the lifetime and share of a mode that is scattered mostly that way can be far off.", "Tunnelling between branches is in the conductivity, and is left out of the shares of the heat and of the medians.", "An element's sites are numbered in the order in which the structure lists them.", "Wavevectors q are in the reciprocal axes of the conventional cell.", "The remaining notes are on the crystal's structure and ground state.", "The gap of a halide in r²SCAN+rVV10 is typically 25 to 35% too narrow, by our tests."], "caution": "Some of these results are doubtful; see the notes after them.", "structure": {"cell": {"a": 6.413, "b": 11.092, "c": 6.277, "beta": 109.52}, "sites": [["In", "4g", 0, 0.1664, 0], ["Cl", "4i", 0.2269, 0, 0.2457], ["Cl", "8j", 0.2458, 0.1751, 0.758]], "relaxed_in": "r²SCAN+rVV10", "starting_structure": "a calculated one from the Materials Cloud three-dimensional crystals database, as copied in the data set Massive Atomic Diversity"}, "values": {"conductivity_W_per_m_K": 1.1, "conductivity_by_axis_W_per_m_K": {"a": 1.5, "b": null, "c": null}, "principal_conductivities_W_per_m_K": [null, null, 1.5], "isotopically_pure_conductivity_W_per_m_K": 1.1, "conductivity_in_100_nm_grains_W_per_m_K": 0.96, "frequency_below_which_heat_is_carried_in_100_nm_grains_cm-1": {"50%": 40, "90%": 117}, "percent_of_heat_by_the_lowest_three_branches_in_100_nm_grains": 73, "lattice_thermal_diffusivity_mm2_per_s": 0.73, "isochoric_heat_capacity_MJ_per_m3_K": 1.55, "heat_carriers": {"median_free_path_nm": 10, "median_speed_km_per_s": 1.8, "median_lifetime_ps": 5.2, "percent_of_heat_capacity_that_carries_half_the_heat": 1.6}, "frequency_below_which_heat_is_carried_cm-1": {"50%": 36, "90%": 109}, "percent_of_heat_by_frequency_cm-1": {"0 to 20": 18, "20 to 40": 38, "40 to 60": 20, "60 to 80": 10, "80 to 100": 3, "100 to 120": 5, "120 to 140": 3, "over 140": 5}, "percent_of_heat_by_branch": {"1": 18, "2": 24, "3": 35, "4": 9, "5": 1, "6": 1, "7 to 24": 13}, "modes_that_carry_the_most_heat": [{"branch": 3, "at": "q = (0, 1/5, 0)", "equivalent_wavevectors": 2, "frequency_cm-1": 21, "speed_km_per_s": 3.5, "lifetime_ps": 30, "percent_of_heat": 2.9}, {"branch": 3, "at": "q = (1/11, 0, 0)", "equivalent_wavevectors": 2, "frequency_cm-1": 17, "speed_km_per_s": 3.5, "lifetime_ps": 36, "percent_of_heat": 2.5}, {"branch": 3, "at": "q = (1/11, 1/5, 0)", "equivalent_wavevectors": 4, "frequency_cm-1": 27, "speed_km_per_s": 3.4, "lifetime_ps": 17, "percent_of_heat": 2.3}, {"branch": 3, "at": "q = (1/11, 0, −1/11)", "equivalent_wavevectors": 2, "frequency_cm-1": 17, "speed_km_per_s": 3.3, "lifetime_ps": 29, "percent_of_heat": 1.9}, {"branch": 3, "at": "q = (0, 1/5, 1/11)", "equivalent_wavevectors": 4, "frequency_cm-1": 23, "speed_km_per_s": 3.2, "lifetime_ps": 15, "percent_of_heat": 1.9}, {"branch": 3, "at": "q = (1/11, 1/5, −1/11)", "equivalent_wavevectors": 4, "frequency_cm-1": 28, "speed_km_per_s": 3.3, "lifetime_ps": 14, "percent_of_heat": 1.8}, {"branch": 2, "at": "q = (1/11, 0, 0)", "equivalent_wavevectors": 2, "frequency_cm-1": 9, "speed_km_per_s": 1.9, "lifetime_ps": 84, "percent_of_heat": 1.7}, {"branch": 2, "at": "q = (0, 1/5, 0)", "equivalent_wavevectors": 2, "frequency_cm-1": 12, "speed_km_per_s": 1.9, "lifetime_ps": 54, "percent_of_heat": 1.5}], "heat_capacity_weighted_anharmonic_linewidth_percent_of_frequency": 6.4, "cubic_forces_at_classical_thermal_displacements_percent_of_harmonic": 27, "four_phonon_percent_of_heat_carrying_phonons_scattering": 22, "tunnelling_percent_of_conductivity": 17}, "ground_state": {"method": "r²SCAN+rVV10", "program": "dft", "energy_above_hull_meV_per_atom": 0, "magnetic_order": "none"}, "notes_on_the_results": {"notes": ["The direction of the lowest principal value lies along the normal to a and b.", "The lowest value by direction isn't settled, since much of it is tunnelling between modes, which this method overestimates across weakly bound layers or chains. So only the highest counts as a value.", "The conductivity would be 28% higher without four-phonon scattering, and 3% lower in the relaxation-time approximation.", "Our own correction for the longest sound waves, which phono3py's mesh samples poorly, gives 8% of the conductivity.", "The grains' walls are taken to scatter every phonon. The conductivity in grains includes 0.19 W/(m K) of tunnelling, which was calculated again with the walls' scattering added to the modes' widths.", "Tunnelling isn't calculated again for the mean values without four-phonon scattering and with one isotope of each element, but is held at 0.19 W/(m K).", "By the fitted force constants, the lowest optical mode at Γ is 69 cm⁻¹, with 85% of its kinetic energy on In and 15% on Cl (11% on Cl2); and the lowest mode of the waves that double the cell, at q = (0, 0, 1/2), is 23 cm⁻¹, moving the atoms mostly along b, with 54% of its kinetic energy on In and 46% on Cl (31% on Cl2 and 15% on Cl1). Under 40 cm⁻¹ the fit can be off by tens of cm⁻¹, and can hide a weak instability. A mode can be low because its atoms are heavy, so these shares needn't show which atom is held most loosely.", "At 600 K its phonons are strongly damped. Heat then also shifts their frequencies, which is left out, and can change the value by a third or more.", "A separate calculation of its harmonic spectrum, by frozen waves, found no imaginary mode at its own wavevectors."]}, "run_times": {"this_property": ["Drawing of randomly displaced supercells: 2 s on 4 vCPUs (AMD EPYC).", "r²SCAN+rVV10 single point, 160 runs: from 6 s (24 atoms, 4 k-points) to 27 s (40 atoms, 4 k-points) on 4 vCPUs (AMD EPYC), summing to 39 min.", "r²SCAN+rVV10 single point, 22 runs: from 7 s (32 atoms, 2×2×2 k-mesh) to 12 s (40 atoms, 2×2×2 k-mesh) on 16 vCPUs (AMD EPYC), summing to 3.4 min.", "r²SCAN DFPT permittivity and Born charges with their ground state (8 atoms, 40 k-points, further k-points of its own for the field's response): 10 s on 16 vCPUs (AMD EPYC).", "phono3py and FourPhonon, phonon Boltzmann transport with three-phonon scattering and randomly sampled four-phonon processes, after a fit of force constants to given forces (8 atoms, 1,210 three-phonon q-points): 7.1 min on 16 vCPUs (Intel Xeon).", "Together these used 5.4 vCPU-hours."]}}